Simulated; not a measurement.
{"formula": "CsAgPuSe3", "space_group": "Cmcm", "property": "altermagnetism and spin splitting", "method": {"name": "r²SCAN+rVV10", "program": "dft", "known_error": "Its classing of a given order agreed with a second analysis for all 137 antiferromagnets in our tests, so it is as sure as the calculated order and structure."}, "notes": ["These values belong to the calculated collinear order, which may well not be the real one, and another order would have others.", "The values leave out spin–orbit coupling.", "The remaining notes are on the crystal's structure and ground state.", "A partly filled 5f shell has several states in r²SCAN, and a calculation can end in one that is up to 0.1 eV per atom above the lowest, with another gap and another ranking of the magnetic orders.", "The moments on plutonium are the spins alone, without the orbital moment, which opposes the spin and is usually as large or larger. The real moments on plutonium, and their order, may be quite different, or they may vanish. With five 5f electrons plutonium's real moment is about 1 μB at most, and with six it is zero, so a larger spin here doesn't mean a larger real moment.", "r²SCAN puts the filled 5f levels of plutonium too high and the empty ones too low, so the real gap may be much wider than r²SCAN's.", "r²SCAN+rVV10 can choose the wrong magnetic order, or give one to a crystal that really has none."], "caution": "The crystal's structure or ground state is in some doubt; see the notes after the results.", "values": {"is_altermagnet": false, "largest_spin_moment_within_a_sphere_μB": 4.29, "best_other_order_less_best_altermagnet_meV_per_magnetic_atom": -20}, "structure": {"cell": {"a": 4.26, "b": 15.513, "c": 10.848}, "sites": [["Cs", "4c", 0, 0.2547, 0.25], ["Ag", "4c", 0, 0.5426, 0.25], ["Pu", "4a", 0, 0, 0], ["Se", "4c", 0, 0.9412, 0.25], ["Se", "8f", 0, 0.3804, 0.5387]], "relaxed_in": "r²SCAN+rVV10", "starting_structure": "a guess, made by putting other elements into another crystal's structure, and relaxing or resizing it with learned potentials"}, "ground_state": {"method": "r²SCAN+rVV10", "program": "dft", "energy_above_hull_meV_per_atom": 0, "magnetic_order": "antiferromagnetic", "kind_of_order_is_decided_in_this_method": false}, "notes_on_the_results": {"notes": ["In the calculated order, spins are parallel out to 6.90 Å, and opposed in all of the Pu–Pu pairs at 8.04 Å and in none at 8.52 Å. The real crystal's pattern can be another.", "It isn't an altermagnet, since a translation takes one spin's atoms to the other's, which makes the two spins' bands the same at every k-point. Of the orders that were searched, the best altermagnet lies 20 meV per Pu higher. That compares the best order of each sort on the structure and k-points of the search's rougher runs, and so leaves out what each gains by relaxing.", "The remaining notes are on the crystal's structure and ground state.", "The magnetic order is undecided, since the lowest states are too close to rank with confidence.", "The ground state's band edges weren't searched for again with spin–orbit coupling, so its gap with that may be too wide."]}}